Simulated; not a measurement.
{"formula": "IrBiP", "space_group": "P2_1/c", "property": "Seebeck coefficient against doping and temperature", "of": {"carriers": "holes"}, "method": {"name": "Boltzmann equation at a constant relaxation time, on r²SCAN's bands with spin–orbit coupling", "program": "The DFT code and BoltzTraP2 26.3.1", "known_error": "In our tests on 18 doped crystals with gaps under 1 eV in r²SCAN, it missed 76 measured coefficients by 24 μV/K in the median, and nine in ten by under 100."}, "notes": ["BoltzTraP2 interpolated the bands from 551 k-points that symmetry leaves distinct, and misses further points near the edges by about 3 meV.", "Each mass is that of one parabolic band with as many holes and the same conductivity or Seebeck coefficient. Those are of the holes alone, and count the undoped crystal's own among them.", "The values without an axis are for grains of all orientations side by side. In so low a symmetry the axes are the conductivity's principal ones, which are found anew at each doping and temperature.", "While one sign of carrier conducts, the coefficient depends on how the relaxation time changes with energy, and not on its length. The second set of values has scattering in proportion to the density of states, which in doped crystals missed measurements by more, nearly always falling short, and sometimes had the wrong sign.", "The highest power factor is sought among the dopings of 10¹⁷ to 10²¹ per cm³ that give the coefficient the carriers' own sign, and leave the Fermi level within 0.5 eV of the gap.", "Doping only moves the Fermi level in the static crystal's bands, which is crude at 10²¹ per cm³. Phonon drag and polarons are left out, and whether the crystal can be so doped or so heated isn't calculated.", "The remaining notes are on the crystal's structure and ground state.", "Without spin–orbit coupling, the gap in r²SCAN of a compound of Pb, Bi or Po can be far wider than the real one, as it is in PbTe and Bi₂Te₃."], "caution": "Some of these results are doubtful; see the notes after them.", "values": {"net_doping_per_cm3": [1e+18, 1e+19, 1e+20, 1e+21], "seebeck_coefficient_microvolt_per_K": {"300 K": [452, 338, 157, 39], "600 K": [40, 181, 230, 85], "900 K": [-2, 29, 199, 125]}, "seebeck_coefficient_with_scattering_by_density_of_states_microvolt_per_K": {"300 K": [361, 276, 110, -5], "600 K": [-86, 42, 161, 16], "900 K": [-89, -72, 81, 46]}, "seebeck_coefficient_by_axis_microvolt_per_K": {"best conducting": {"300 K": [480, 334, 152, 41], "600 K": [148, 254, 226, 88], "900 K": [97, 125, 230, 127]}, "second": {"300 K": [401, 331, 152, 35], "600 K": [-90, 66, 222, 78], "900 K": [-112, -85, 133, 120]}, "third": {"300 K": [447, 361, 179, 41], "600 K": [58, 194, 254, 87], "900 K": [16, 46, 216, 125]}}, "conductivity_over_relaxation_time_1e18_per_ohm_m_s": {"300 K": [0.072, 0.63, 6.2, 41], "600 K": [0.97, 1.1, 5.4, 37], "900 K": [3.6, 3.6, 5.5, 33]}, "conductivity_over_relaxation_time_by_axis_1e18_per_ohm_m_s": {"best conducting": {"300 K": [0.12, 1.1, 10, 62], "600 K": [1.2, 1.6, 8.5, 57], "900 K": [4.3, 4.5, 8.1, 51]}, "second": {"300 K": [0.063, 0.52, 5.0, 33], "600 K": [1.1, 1.1, 4.3, 29], "900 K": [4.3, 4.1, 4.8, 25]}, "third": {"300 K": [0.035, 0.3, 3.2, 29], "600 K": [0.57, 0.66, 3.3, 26], "900 K": [2.3, 2.3, 3.6, 23]}}, "undoped_seebeck_coefficient_microvolt_per_K": {"300 K": 56, "600 K": 22, "900 K": -5}, "undoped_seebeck_coefficient_with_scattering_by_density_of_states_microvolt_per_K": {"300 K": -76, "600 K": -99, "900 K": -91}, "undoped_seebeck_coefficient_by_axis_microvolt_per_K": {"best conducting": {"300 K": 196, "600 K": 130, "900 K": 94}, "second": {"300 K": -105, "600 K": -107, "900 K": -115}, "third": {"300 K": 27, "600 K": 40, "900 K": 12}}, "undoped_conductivity_over_relaxation_time_1e18_per_ohm_m_s": {"300 K": 0.035, "600 K": 0.97, "900 K": 3.6}, "undoped_conductivity_over_relaxation_time_by_axis_1e18_per_ohm_m_s": {"best conducting": {"300 K": 0.048, "600 K": 1.2, "900 K": 4.3}, "second": {"300 K": 0.038, "600 K": 1.1, "900 K": 4.3}, "third": {"300 K": 0.019, "600 K": 0.57, "900 K": 2.3}}, "undoped_carriers_of_each_sign_per_cm3": {"300 K": 2.9e+17, "600 K": 8.7e+18, "900 K": 3.8e+19}, "fermi_level_below_the_valence_band_top_eV": {"300 K": [-0.09, -0.03, 0.05, 0.22], "600 K": [-0.13, -0.1, 0.0, 0.2], "900 K": [-0.15, -0.14, -0.06, 0.16]}, "conductivity_mass_in_electron_masses": {"300 K": [0.45, 0.45, 0.46, 0.68], "600 K": [0.51, 0.51, 0.53, 0.75], "900 K": [0.64, 0.64, 0.66, 0.86]}, "seebeck_mass_in_electron_masses": {"300 K": [1.4, 1.4, 1.4, 1.3], "600 K": [1.4, 1.4, 1.4, 1.5], "900 K": [1.5, 1.5, 1.5, 1.6]}, "highest_power_factor_over_relaxation_time_1e10_W_per_m_K2_s": {"300 K": 15, "600 K": 35, "900 K": 53}, "doping_at_that_power_factor_per_cm3": {"300 K": 1e+20, "600 K": 3e+20, "900 K": 7e+20}, "seebeck_coefficient_at_that_power_factor_microvolt_per_K": {"300 K": 138, "600 K": 155, "900 K": 146}, "gap_of_these_bands_eV": 0.24}, "structure": {"cell": {"a": 6.415, "b": 6.31, "c": 6.387, "beta": 112.63}, "sites": [["Ir", "4e", 0.1953, 0.0253, 0.2001], ["Bi", "4e", 0.3444, 0.6243, 0.1426], ["P", "4e", 0.1435, 0.14, 0.8321]], "relaxed_in": "r²SCAN", "starting_structure": "a calculated one from the Open Quantum Materials Database"}, "ground_state": {"method": "r²SCAN", "program": "dft", "energy_above_hull_meV_per_atom": 9, "magnetic_order": "none"}, "notes_on_the_results": {"notes": ["The undoped crystal's own electrons and holes change the coefficient by 10 μV/K or more up to 10¹⁸ per cm³ at 300 K, up to 10¹⁹ at 600 K and up to 10²⁰ at 900 K, and the second set's often at heavier doping and lower temperature too. Those values, of which some even have their sign reversed, hang on the gap, and on giving electrons and holes the same relaxation time. r²SCAN usually makes a gap too narrow. HSE06 gives these bands a gap of 0.44 eV.", "The bands have a gap of 0.24 eV, against a gap of 0.22 eV without spin–orbit coupling.", "Within 0.3 eV of their top, the valence bands have maxima at a point near k = (0.47, 0, −0.3) (2 valleys), at a point near k = (0.38, 0.48, −0.58) (2 valleys, 0.05 eV lower), at the zone-boundary point k = (0.5, 0, 0) (one valley, 0.16 eV lower), at a point near k = (0.35, 0, −0.58) (2 valleys, 0.24 eV lower) and further off at other points. Here k is in the reciprocal axes of the conventional cell. Valleys with a barrier of under 15 meV between them count as one.", "The undoped values hang on the gap, and the coefficient above all on the assumption that electrons and holes have the same relaxation time. At 300 and 600 K the two sets disagree even in its sign, so the bands alone don't settle it."]}, "run_times": {"this_property": ["r²SCAN+SOC single point with band energies, 5 runs (12 atoms, 72 k-points): from 19 s (bands at 16 k-points) to 84 s (bands at 246 k-points) on 16 vCPUs, summing to 3.2 min.", "BoltzTraP2, band interpolation and Boltzmann transport (12 atoms, 8 bands, 551 irreducible k-points): 28 s on 4 vCPUs (AMD EPYC).", "BoltzTraP2, band interpolation and search for valleys (12 atoms, 8 bands, 551 irreducible k-points): 22 s on 4 vCPUs (AMD EPYC).", "Together these used 55 vCPU-minutes."]}}